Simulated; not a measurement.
{"formula": "MgHg3Te4", "space_group": "P-43m", "property": "refractive index and optical absorption", "method": {"name": "r²SCAN+rVV10 by independent particles, moved to HSE06's gap, without excitons, local fields, phonons or spin–orbit coupling", "program": "dft", "known_error": "In our tests on 54 crystals with direct gaps over 1.2 eV, it missed the refractive index measured below the gap by 3% on average, while Abbe numbers were about a quarter too high, and absorption near the edge was often only half the measured."}, "notes": ["The remaining notes are on the crystal's structure and ground state.", "The ground state's two gaps alone don't show whether spin–orbit coupling has inverted the bands.", "With spin–orbit coupling a gap in r²SCAN+rVV10 is usually too narrow, unless the bands are inverted, so it needn't be nearer the real one than the gap without."], "caution": "Some of these results are doubtful; see the notes after them.", "values": {"refractive_index_at_long_wavelengths": 3.11, "electronic_permittivity": 9.69, "refractive_index_at_589_nm": 3.58, "abbe_number": null, "onset_of_direct_absorption_at_1_per_μm_eV": 0.8, "onset_above_band_gap_eV": 0.03, "onset_of_direct_absorption_at_10_per_μm_eV": 2.1, "direct_absorption_at_589_nm_per_μm": 10, "efficiency_of_an_ideal_solar_cell_0.5_μm_thick_by_direct_absorption_percent": 24.1}, "structure": {"cell": {"a": 6.504}, "sites": [["Mg", "1a", 0, 0, 0], ["Hg", "3c", 0, 0.5, 0.5], ["Te", "4e", 0.2473, 0.2473, 0.2473]], "relaxed_in": "r²SCAN+rVV10", "starting_structure": "a calculated one, made by putting other elements into a structure from the Materials Project or the Crystallography Open Database and relaxing it with the learned potential PET-OMat"}, "ground_state": {"method": "r²SCAN+rVV10", "program": "dft", "energy_above_hull_meV_per_atom": 13, "magnetic_order": "none"}, "notes_on_the_results": {"notes": ["Every transition is moved up by 0.39 eV, which makes the least direct gap 0.77 eV, as in HSE06. That is also its band gap.", "The transition across r²SCAN+rVV10's least direct gap, at Γ, is allowed: its Kane energy 2|p|²/m is 10 eV, as a mean over polarisations. That is summed over the 3 transitions within about 0.03 eV of the lowest.", "Up to 8 eV, the mean ε₂, smoothed, has peaks of 12 at 2.6 eV, 11 at 4.4 eV, 9.2 at 5.6 eV and 9.1 at 6.4 eV.", "Light of 589 nm lies above the direct gap, so the index there is the real part of a complex one, which we haven't tested and which can change fast with the wavelength. The index rises by 0.2708 from 656 to 486 nm, for an Abbe number of 9.5, which doesn't count, since the crystal absorbs at or near those wavelengths.", "Sunlight (AM1.5G) offers 56.6 mA/cm² above the band gap of 0.77 eV, of which a film 500 nm thick on a mirror, with no reflection at its front, absorbs 54.0. With only the radiative loss of a perfect absorber with that gap, a film's efficiency would be 24.1%. That is as uncertain as the absorption near the edge.", "The shift exceeds the gap that it corrects, so the strength of the absorption near the edge is uncertain.", "Spin–orbit coupling, which is left out, narrows the least direct gap by 0.30 eV, and may move the onsets by as much. A solar cell's efficiency could be far from this one.", "The onsets share the error of HSE06's gap. In our tests on 27 semiconductors to which it gave under 1 eV, HSE06 missed the measured gap by 0.2 eV on average.", "The remaining notes are on the crystal's structure and ground state.", "In r²SCAN+rVV10, a gap as narrow as this crystal's is often half the real one, or less."]}, "run_times": {"this_property": ["HSE06 single point with band energies (8 atoms, 54 k-points, bands at 1 k-point): 50 s on 16 vCPUs (AMD EPYC).", "r²SCAN+rVV10 single point with independent-particle optics, 2 runs (8 atoms, 128 k-points): 11 s (1 k-point for the optics, 12 empty bands) and 4.5 min (48 empty bands) on 4 vCPUs.", "Together these used 32 vCPU-minutes."]}}